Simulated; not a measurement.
{"formula": "SrAu2Ga", "space_group": "Pnma", "property": "optical response and colour of a metal", "method": {"name": "r²SCAN", "program": "dft", "known_error": "In our tests on 21 metals, its reflectance near 633 nm missed the measured one by 4 percentage points in the median, but by 19 to 28 in copper, TiN and AuAl₂, and in an earlier test by 38 in VN."}, "notes": ["The spectrum is that of independent particles, without local fields or spin–orbit coupling. The free electrons' damping isn't calculated, but taken as 0.1 eV. The transitions between bands are smeared by 0.1 eV, and their lifetimes, which would smooth peaks and dips, are left out.", "A reflectance is a flat surface's at normal incidence, and the colour is that of its mirror reflection in daylight. They and ε are means over polarisations. The film is free-standing and has that mean ε, and the sunlight is AM1.5G. The sphere is far smaller than the wavelength, and a value for a range is a mean over photon energy.", "r²SCAN puts the filled d bands of Au too high, so any transitions from them begin too low, in a true metal by some tenths of an eV.", "The lowest plasmon is taken as the first energy at which ε₁ rises through zero with an ε₂ under 2, or under 5 if that zero is sharp. The strongest peak of energy loss can lie far higher. Over 8 eV ε₁ often grazes zero, so the plasmon can be many eV wide, and another zero could have counted. Its energy hasn't been tested against measurement."], "caution": "The crystal's structure or ground state is in some doubt; see the notes after the results.", "values": {"unscreened_plasma_energy_of_free_electrons_eV": 3.14, "least_unscreened_plasma_energy_over_polarisations_eV": 2.07, "polarisation_of_plasmon_and_onset": "along b", "lowest_plasmon_eV": 11.04, "interband_onset_eV": null, "reflectance_percent": {"450 nm": 56, "550 nm": 55, "633 nm": 57, "650 nm": 58}, "permittivity_at_633_nm": {"ε1": -3.8, "ε2": 15}, "interband_ε2": {"0.5 eV": 54, "0.75 eV": 49, "1 eV": 54, "1.25 eV": 29, "1.5 eV": 23, "2 eV": 15, "3 eV": 11, "5 eV": 4.8}, "plasmonic_quality_−ε1/ε2_at_633_nm": 0.25, "colour_CIELAB": {"L*": 79, "a*": 2, "b*": -1, "C*": 2}, "sunlight_absorbed_by_an_opaque_piece_percent": 39, "daylight_through_a_10_nm_film_percent": 28, "width_of_hyperbolic_range_eV": 0.0, "absorption_of_a_small_sphere_in_water_um2_per_um3": {"400 to 700 nm": 19, "700 to 1350 nm": 4.9}, "mean_interband_ε2_from_800_to_2500_nm": 42}, "structure": {"cell": {"a": 7.959, "b": 7.157, "c": 6.225}, "sites": [["Sr", "4c", 0.0222, 0.25, 0.1492], ["Au", "8d", 0.1807, 0.0538, 0.5796], ["Ga", "4c", 0.3664, 0.25, 0.8567]], "relaxed_in": "r²SCAN", "starting_structure": "a calculated one from the Alexandria database"}, "ground_state": {"method": "r²SCAN", "program": "dft", "energy_above_hull_meV_per_atom": 30, "magnetic_order": "none"}, "notes_on_the_results": {"notes": ["The free electrons' plasma energy is 3.14 eV (2.1 along a, 4.0 along b and 3.0 along c). The plasmon is given for light polarised along b, where the crystal conducts best. That polarisation's ε₁ first rises through zero at 0.77 eV, but with an ε₂ of 74 that is too damped to count as a plasmon. The lowest zero that is sharp, or has little loss, is the plasmon at 11.04 eV.", "For light polarised along b, the ε₂ of the transitions between bands is already over 1 at 0.3 eV, the lowest energy that is looked at, so no onset is given. A clear window, in which it stays under 1 just above the plasmon, is looked for only where the plasmon lies under 5 eV.", "At 633 nm, by axis, ε is 5.3 + 18i along a, −14 + 14i along b and −2.6 + 14i along c. Depending on the polarisation, it reflects 48% along a, 72% along b and 52% along c, a contrast of 24 points.", "The absorption of a small sphere of it in water has no strong, clear peak between 0.5 and 5 eV, but rises to 82 μm² per μm³ by 5 eV. The sphere's plasmon needs ε₁ near −3.5 and a small ε₂.", "From 0.88 eV to 2.54 eV, ε₁ is negative for one polarisation and positive for another, and that is the widest of several such stretches. But to count as hyperbolic it has to be larger in size than ε₂ in both, and no such range is 0.05 eV wide. Within that stretch it comes nearest at 2.00 eV, where ε is 5.5 + 18i along a, −13 + 14i along b and −2.2 + 14i along c.", "The remaining notes are on the crystal's structure and ground state.", "Learned potentials relaxed some other structures of this formula and put them higher, and DFT didn't calculate them, so one may still be lower."]}, "run_times": {"this_property": ["r²SCAN single point with independent-particle optics (16 atoms, 160 k-points, 80-point k-mesh for the optics, 244 bands, k·p interpolation between the k-points): 3.5 min on 4 vCPUs (Intel Xeon)."]}}